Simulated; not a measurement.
{"defect": "interstitial H", "place": "2.0 Å from the electrode's outer plane at interface 1", "stack": "amorphous ZrO₂ between TiN(001) electrodes with 5.2 more O per nm²", "series": ["Interstitial H, in a stack of amorphous ZrO₂ between TiN(001) electrodes with 5.2 more O per nm², by its depth", "Interstitials at interface 1, in a stack of amorphous ZrO₂ between TiN(001) electrodes with 5.2 more O per nm², by the element", "Interstitial H at the interface, for amorphous ZrO₂ between electrodes, by the electrode"], "model": "The clean cell has 298 atoms and an area of 116 Å², with sides of 10.8 and 10.8 Å. It repeats the electrode and the oxide with no vacuum, so it's a shorted capacitor with two interfaces, whose outer planes of metal are 19.7 Å apart. The electrode is 5 atomic planes of rock-salt TiN(001). It has r²SCAN's lattice. The oxide has 6 O atoms beyond its formula for each interface. So thin a glass lies partly in layers along the electrodes. The learned potential PET-MAD melted the oxide and cooled it over 19 ps to its bulk's density, with springs that kept the electrode whole and the layers from mixing. r²SCAN took the lowest of 3 such stacks, tried 28 local disturbances on it (none of the last round lowered it by over 0.06 eV), and relaxed its atoms and period. It is one model, and a real interface has many structures. A barrier comes from a straight line through the oxide's inner potentials, extended towards the metal, though in a glass they can bend. ", "method": "Plane-wave PAW DFT, with waves that fade out about a cutoff of 510 eV and end at 561, a shifted 2×2×1 k-mesh and 0.2 eV of Gaussian smearing, extrapolated to none. The meta-GGA r²SCAN relaxed all the atoms. The screened hybrid HSE06, the meta-GGA LAK and the GGA PBEsol are single points on its structures. Each functional's last run had a search for lower electronic states, and a free spin unless a note says otherwise. A hybrid gives the oxide the widest gap of these, and is the least suited to the metal. The learned potential PET-MAD tried it in 14 voids of this region, and relaxed 30 more starts around the best. r²SCAN relaxed 5 of the resulting forms. Before r²SCAN's lowest form was chosen, another learned potential relaxed 64 distortions of the best so far, and r²SCAN relaxed 3 of the new forms that it gave. The lattice is the clean stack's. Every formation energy includes r²SCAN's step to a 4×4×1 mesh, which is +0.07 eV. The oxide's band edges are its bulk's in the same functional, lined up by the potential at its inner atoms. A glass's lie in the tails of its bands. The cell is neutral, so any charge on the defect comes from the electrodes, whose Fermi level sets it. Every value is for this cell's 8.6 × 10¹³ defects per cm², with no correction to a lone defect. Inside the oxide that density favours smaller charges, lowers a positive defect's levels and raises a negative one's. No value has vibrations or temperature.", "known_errors": "Against 10 measured barriers for electrons, in stacks with stoichiometric interfaces, HSE06 was 1.34 eV off on average (42% of their size), mostly too low. That failed our check, as it did no better between like cases than predicting no change. Against 8 measured barriers for electrons, in stacks with oxidised interfaces, HSE06 was 0.80 eV off on average (25% of their size), mostly too low. That failed our check, as it did no better between like cases than predicting no change. A defect's shift of the barrier had the measured sign in 9 of 9 cases in HSE06, as a median over sites, though 7 of those medians were under 0.1 eV. No formation energy or size of a shift was checked. Where this model's barriers differ from a real gate's, a defect inside the oxide can take another charge there, and its energy differs by about its charge times that. In r²SCAN, doubling the cell's area (at one k-point) lowered the formation energies of charged defects inside the oxide by 0.07 to 0.21 eV in HfO₂ (four cases, averaging 3.5% of their mean size) and by 0.4 to 0.5 eV in SiO₂ (three, 23%). It moved two in amorphous Al₂O₃ by −0.1 and +0.7 eV, the second of which had rebuilt the small cell's glass, and two at an interface by up to 0.06 eV. A harder search, from other random starts, agreed within 0.02 eV in 22 of 23 sampled cases, and lowered one O vacancy in a glass by 1.4 eV (23%). Both used only PET-MAD. Further starts from another learned potential lowered 5 of 50 cases by over 0.1 eV, by a median of 0.4 eV (19%) and up to 4.8, and the method says whether this case had those. No search annealed, so a lower form can still be missed, above all in a glass.", "notes": ["The defect's forces on r²SCAN's structure reach 0.7 eV/Å in PBEsol, so a relaxation of its own would lower that energy."], "conventions": "A formation energy exchanges atoms with H₂ molecules. Edges and peaks count from the Fermi level, and the near atoms' places from the defect, with z rising through the oxide from interface 1 to 2. The barrier runs from the Fermi level to the oxide's conduction edge. The bands' shift fades towards a far electrode because the two are shorted. The barrier's shift follows that of the bands back to the nearer interface, and a positive one raises the electrode's effective work function. A peak is one in the density of Kohn–Sham states on the oxide's atoms near the defect, between −5 and +2.8 eV, and isn't a charge transition level. An orbital of both spins that lay wholly on those atoms would count as two states.", "formation_energy_eV": {"HSE06": -0.02, "LAK": 0.2, "r²SCAN": 0.05, "PBEsol": -0.29}, "electron_barrier_of_the_clean_interface_eV": {"HSE06": 2.13, "LAK": 1.77, "r²SCAN": 1.78, "PBEsol": 1.55}, "shift_of_that_barrier_eV": {"HSE06": -0.12, "LAK": -0.11, "r²SCAN": -0.1, "PBEsol": -0.09}, "agreement_of_the_functionals": {"formation_energy": "opposite signs, with a spread of 0.49 eV", "shift_of_the_barrier": "the same sign in all, with a spread of 0.03 eV, or 29% of its mean size"}, "relaxed_structure": {"r²SCAN": {"bonds_angstrom": {"H299": {"O289": 0.98}}, "largest_move_of_a_host_atom_angstrom": {"within 5 Å": 0.32, "beyond": 0.04}, "near_atoms_angstrom": {"H299": [0.0, 0.0, 0.0], "O289": [0.33, -0.92, 0.07], "O205": [-2.0, 0.28, -0.11], "O166": [-0.32, 2.25, 0.06], "N106": [-0.04, 0.97, -2.18], "Ti116": [0.38, -1.12, -2.1], "O291": [2.1, 1.28, -0.05], "Zr275": [-1.83, -1.63, 1.08], "Zr258": [2.56, -0.7, 0.69], "Zr148": [0.99, 2.16, 1.65], "Ti117": [-2.1, 0.51, -1.99], "O151": [-0.92, 1.67, 2.44], "Ti126": [2.01, 1.44, -1.89], "N112": [-1.71, -1.52, -2.15], "O223": [2.04, 0.48, 2.37], "N122": [2.44, -0.67, -2.05], "Zr150": [-2.35, 2.07, 0.93]}}}, "other_minima_without_the_electronic_search": {"r²SCAN": [{"eV_higher": 0.09, "bonded_to": "one O"}, {"eV_higher": 0.14, "bonded_to": "one N"}, {"eV_higher": 0.2, "bonded_to": "one N"}, {"eV_higher": 0.59, "bonded_to": "one O and one Zr"}, {"eV_higher": 1.08, "bonded_to": "one O"}]}, "electrons": {"HSE06": {"oxide_edges_nearest_the_defect_in_the_clean_stack_eV": {"valence": -2.93, "conduction": 2.13}, "those_edges_as_the_layer_of_defects_shifts_them_eV": {"valence": -3.03, "conduction": 2.04}, "peaks_that_it_adds_in_that_gap": "none found", "bader_electrons_gained_by_the_electrode": 0.35, "bader_charges": {"H299": 0.6, "O289": -1.33}, "their_changes_from_the_clean_stack": {"O289": -0.08}, "spin_on_the_near_atoms_muB": 0.0, "shift_of_the_oxide's_bands_eV_by_distance_from_that_interface": {"5 Å": -0.09, "8 Å": -0.09, "10 Å": -0.08, "13 Å": -0.07, "16 Å": -0.05}}, "LAK": {"oxide_edges_nearest_the_defect_in_the_clean_stack_eV": {"valence": -2.32, "conduction": 1.77}, "those_edges_as_the_layer_of_defects_shifts_them_eV": {"valence": -2.41, "conduction": 1.69}, "peaks_that_it_adds_in_that_gap": "none found", "bader_electrons_gained_by_the_electrode": 0.35, "bader_charges": {"H299": 0.59, "O289": -1.32}, "their_changes_from_the_clean_stack": {"O289": -0.07}, "spin_on_the_near_atoms_muB": 0.0, "shift_of_the_oxide's_bands_eV_by_distance_from_that_interface": {"5 Å": -0.08, "8 Å": -0.08, "10 Å": -0.07, "13 Å": -0.06, "16 Å": -0.05}}, "r²SCAN": {"oxide_edges_nearest_the_defect_in_the_clean_stack_eV": {"valence": -2.21, "conduction": 1.78}, "those_edges_as_the_layer_of_defects_shifts_them_eV": {"valence": -2.29, "conduction": 1.7}, "peaks_that_it_adds_in_that_gap": "none found", "bader_electrons_gained_by_the_electrode": 0.35, "bader_charges": {"H299": 0.59, "O289": -1.31}, "their_changes_from_the_clean_stack": {"O289": -0.09}, "spin_on_the_near_atoms_muB": 0.0, "shift_of_the_oxide's_bands_eV_by_distance_from_that_interface": {"5 Å": -0.08, "8 Å": -0.08, "10 Å": -0.07, "13 Å": -0.06, "16 Å": -0.04}}, "PBEsol": {"oxide_edges_nearest_the_defect_in_the_clean_stack_eV": {"valence": -1.93, "conduction": 1.55}, "those_edges_as_the_layer_of_defects_shifts_them_eV": {"valence": -2.0, "conduction": 1.48}, "peaks_that_it_adds_in_that_gap": "none found", "bader_electrons_gained_by_the_electrode": 0.32, "bader_charges": {"H299": 0.59, "O289": -1.28}, "their_changes_from_the_clean_stack": {"O289": -0.11}, "spin_on_the_near_atoms_muB": 0.0, "shift_of_the_oxide's_bands_eV_by_distance_from_that_interface": {"5 Å": -0.07, "8 Å": -0.07, "10 Å": -0.06, "13 Å": -0.05, "16 Å": -0.04}}}, "run_times": ["survey of an interstitial's places with the learned potential PET-MAD (299 atoms): 146 s on 16 vCPUs (AMD EPYC).", "search of the defect's forms with the learned potential PET-MAD (299 atoms): 472 s on 16 vCPUs (AMD EPYC).", "relaxation with r²SCAN, 9 runs (298 to 299 atoms): 122 to 658 s each on 16 vCPUs (AMD EPYC, Intel Xeon).", "single point with r²SCAN, 4 runs (298 to 299 atoms): 230 to 684 s each on 32 vCPUs (AMD EPYC).", "relaxations with a learned potential, and not DFT (299 atoms): 13 s on one shared H100.", "single point with HSE06, 2 runs (298 to 299 atoms): 178 to 184 s each on one H200.", "single point with LAK, 2 runs (298 to 299 atoms): 547 to 1,433 s each on 32 vCPUs (AMD EPYC, Intel Xeon).", "single point with PBEsol, 2 runs (298 to 299 atoms): 448 to 518 s each on 32 vCPUs (AMD EPYC)."]}